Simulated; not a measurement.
{"property": "core-level binding energies and their shifts (XPS)", "surface": "hydroxylated α-Al₂O₃(0001), with 15.3 bridging OH per nm²", "species": "The face's own top atoms, with nothing added.", "structure_from": "r²SCAN+rVV10 in our DFT code relaxed it.", "series": ["Core levels of hydroxylated crystalline oxides, changing the oxide", "Core levels of hydroxylated Al₂O₃, changing its form and face", "Core levels of the metals, nitrides and oxides that meet in selective deposition, changing the surface", "Core levels of α-Al₂O₃(0001), changing how the surface is ended"], "slab": "The slab was cut from the bulk crystal, with 4 Al–O₃–Al layers, of which the lowest is held. Each outer Al was replaced by three H. Its back is bare and relaxed. Here its cell has 49 Al, 84 O and 21 H in all, on 1.37 nm².", "definition": "A binding energy is the energy that takes one electron out of that atom's core shell, with the other electrons relaxed and the nuclei held, as in the main line of an X-ray photoelectron spectrum (XPS). It counts from the clean face's vacuum level, with the substrate's own lines held where they are on the clean face, as spectra are aligned in practice. A measured spectrum counts from the sample's Fermi level, and so lies several eV lower, so it's the distances between the lines here, the substrate's included, that compare with one. A shift is this line less the other, so that a positive one is a higher binding energy. Its initial-state part is the change in the depth of the shell's Kohn–Sham level without a hole, and its final-state part is the rest, which is negative where the hole is better screened. Satellites, multiplets and vibrations are left out.", "method": "Plane-wave PAW DFT in VASP 6.6.1, in r²SCAN, HSE06 and PBEsol, all on that one structure, with a cutoff of 450 eV, real-space projectors, Gaussian smearing of 0.05 eV, the Γ point, and the Coulomb kernel cut off across the vacuum. The PAW files are Al_GW, O and H. Each energy is the difference of two self-consistent total energies, with and without the hole (ΔSCF). The hole is spherical and has no spin, and the rest of the core is frozen. The runs have no spin. The electron leaves the slab. Our own classical correction turns the thin slab, with a hole in every cell, into a thick solid with one hole. It treats the hole as a charge in a layered dielectric (after Komsa and Pasquarello, Phys. Rev. Lett. 110, 095505, 2013), whose permittivity is the slab's own answer to a field in r²SCAN. With a hole the bands' fillings are held, with few or no empty bands, so VASP's warnings of too few bands and of their order are expected. The energy is minimised until a step gains under 3 meV, or for at most 16 steps (twice, if those still gain over 30), in PBEsol from the ground state's orbitals, and then in each other functional from the last one's. That aims at the state which grows out of the ground state, though where the hole pulls an empty level down, electrons can drift into it. Charges are Bader's, from critic2, and count the hole's own. They're only a rough guide to a shift, since a hole makes its atom's basin swell, and the border between two atoms of one element moves easily. A bond here is a distance within about 0.4 Å of the sum of two covalent radii.", "scale": "The calculation gives only differences, so each functional is made to match one measured line of each element, which no shift depends on: O 1s at 539.9 eV in H2O gas (as given by Ozaki et al., 2016); Al 2p3/2 at 72.7 eV from the Fermi level in aluminium (as given by Preobrajenski et al., 2021), with HSE06 made to match r²SCAN on AlCl3 gas instead. ", "known_errors": "Our lab check was on OH, water and small molecules on oxides, half of them on TiO₂. r²SCAN missed 14 measured shifts between two lines of one element in one sample by 0.30 eV on average, or 11% of their mean size (HSE06 by 0.31 eV and PBEsol by 0.29 eV), and by 1.1 at most, and had the right sign in 14 of the 14 of 0.2 eV or more. It missed 4 distances between lines of unlike elements by 0.34 eV on average, or 0.16% (HSE06 by 0.26 eV and PBEsol by 0.53 eV), and by 0.5 at most. That met our own marks. The scale of Al is set in a metallic crystal, and carries over to other materials less well. On such scales r²SCAN's binding energies of gases were off from measurements by -0.1 to +0.1 eV for Sn, -1.2 to -0.3 eV for Ti, -1.1 to -0.3 eV for Cr, +0.3 to +0.4 eV for Fe and +0.2 to +0.9 eV for Co (at most 0.3%), and no other element was tested. A distance between such a line and another element's has that error too, and shifts between like compounds should be surer. On the molecules by which we chose the PAW files, r²SCAN's shifts differed on average from those of all-electron PySCF, whose whole core relaxes, by 0.03 eV for O (2%; 8 molecules; 0.05 eV in the final-state part alone) and 0.15 eV for Al (6%; 6 molecules; 0.09 eV in the final-state part alone). In tests on a few insulators and semiconductors, a line moved by 0.03 eV on average and 0.16 at most with the holes twice as far apart, at the same coverage (21 holes, in PBEsol); by 0.03 eV on average and 0.10 at most with a thicker slab (9 holes, in PBEsol); by 0.01 eV on average and 0.08 at most with a finer k-mesh (15 holes, in PBEsol); by 0.03 eV on average and 0.13 at most with a cutoff of 600 eV and exact projectors (9 holes, in r²SCAN). Between our thin slabs of one compound, the distance of the substrate's own lines from each other varies by up to about 0.4 eV (0.7 in SrTiO₃). A line also depends on its structure: bonds 0.02 Å shorter moved one molecule's Hf 4f by 0.22 eV.", "substrate": {"about": "Its own lines are of a hole on one atom near the clean slab's middle, which is only 4 Å under its outermost atoms, moved by their initial-state shifts to the mean of that element's atoms there.", "binding_energy_eV": {"Al 2p3/2": {"r²SCAN": 77.52, "HSE06": 77.42, "PBEsol": 77.28}, "O 1s": {"r²SCAN": 534.24, "HSE06": 534.16, "PBEsol": 534.34}}, "standard_deviation_of_those_atoms'_levels_in_r²SCAN_eV": {"Al": 0.13, "O": 0.04}, "electronic_permittivity_in_the_slab's_middle_in_r²SCAN": 3.1}, "lines": [{"line": "O 1s", "atom": "O1", "which_is": "O bonded to H and 2 Al", "atoms_like_it_with_itself": 21, "bond_lengths_ang": {"H": [0.96], "Al": [1.83, 1.94]}, "hydrogen_bonds": ["accepted from O, 2.12 Å from the H"], "height_over_the_clean_face's_outermost_heavy_atom_ang": 0.0, "binding_energy_eV": {"r²SCAN": 535.89, "HSE06": 535.82, "PBEsol": 535.9}, "shifts": [{"from": "the substrate's own line", "eV": {"r²SCAN": 1.65, "HSE06": 1.66, "PBEsol": 1.56}, "initial-state_part_in_r²SCAN_eV": 0.68, "final-state_part_in_r²SCAN_eV": 0.97}], "in_r²SCAN": {"bader_charge_without_and_with_the_hole_e": [-1.46, -0.89], "range_of_the_like_atoms'_initial-state_shifts_from_this_one_eV": [-0.34, 0.03], "correction_for_the_hole's_images_already_included_eV": 2.14}}, {"line": "Al 2p3/2", "atom": "Al2", "which_is": "Al bonded to 6 O", "atoms_like_it_with_itself": 7, "bond_lengths_ang": {"O": [1.82, 1.82, 1.83, 1.91, 1.94, 1.95]}, "height_over_the_clean_face's_outermost_heavy_atom_ang": -0.9, "binding_energy_eV": {"r²SCAN": 77.47, "HSE06": 77.37, "PBEsol": 77.24}, "shifts": [{"from": "the substrate's own line", "eV": {"r²SCAN": -0.05, "HSE06": -0.05, "PBEsol": -0.04}, "initial-state_part_in_r²SCAN_eV": -0.28, "final-state_part_in_r²SCAN_eV": 0.23}], "in_r²SCAN": {"bader_charge_without_and_with_the_hole_e": [2.51, 3.0], "correction_for_the_hole's_images_already_included_eV": 2.07}}, {"line": "Al 2p3/2", "atom": "Al3", "which_is": "Al bonded to 6 O", "atoms_like_it_with_itself": 7, "bond_lengths_ang": {"O": [1.89, 1.89, 1.89, 1.92, 1.93, 1.94]}, "height_over_the_clean_face's_outermost_heavy_atom_ang": -1.2, "binding_energy_eV": {"r²SCAN": 77.8, "HSE06": 77.71, "PBEsol": 77.57}, "shifts": [{"from": "the substrate's own line", "eV": {"r²SCAN": 0.28, "HSE06": 0.29, "PBEsol": 0.28}, "initial-state_part_in_r²SCAN_eV": 0.07, "final-state_part_in_r²SCAN_eV": 0.21}], "in_r²SCAN": {"bader_charge_without_and_with_the_hole_e": [2.52, 2.98], "correction_for_the_hole's_images_already_included_eV": 2.06}}, {"line": "O 1s", "atom": "O4", "which_is": "O bonded to 4 Al", "atoms_like_it_with_itself": 21, "bond_lengths_ang": {"Al": [1.85, 1.89, 1.94, 1.97]}, "height_over_the_clean_face's_outermost_heavy_atom_ang": -2.2, "binding_energy_eV": {"r²SCAN": 534.48, "HSE06": 534.39, "PBEsol": 534.57}, "why_no_shift": "In this thin slab it's one of the atoms that set the substrate's own line.", "in_r²SCAN": {"bader_charge_without_and_with_the_hole_e": [-1.67, -0.96], "range_of_the_like_atoms'_initial-state_shifts_from_this_one_eV": [-0.03, 0.03], "correction_for_the_hole's_images_already_included_eV": 2.0}}], "agreement_of_the_functionals": {"shifts_whose_sign_they_agree_on": 2, "shifts_whose_sign_they_disagree_on": 0, "other_shifts_within_0.1_eV_of_zero_in_one_or_more": 1, "their_mean_span": "0.04 eV, or 6% of the shifts' mean size"}, "structure": {"about": "In Å, with z along the outward normal. The atoms with lines are numbered, and the slab's nearest atoms follow.", "cell_ang": [[12.576, 0.0, 0.0], [-6.288, 10.891, 0.0], [0.0, 0.0, 18.0]], "atoms": ["O1 0.00 0.00 0.00", "Al2 -2.47 -1.98 -0.89", "Al3 -0.65 3.19 -1.22", "O4 3.16 -2.59 -2.14", "H 0.40 -0.29 0.82", "O -0.93 -2.46 -0.04", "O -2.87 -0.46 0.02", "Al 1.12 1.13 -0.89", "O -3.59 -3.11 0.00", "Al 2.94 -0.96 -3.00", "O 0.52 4.34 -2.15", "O -2.23 3.63 -2.15", "O -0.24 1.59 -2.14", "Al 4.74 -3.04 -1.22", "O -3.84 -1.52 -2.14", "O 0.72 2.66 0.02", "O -1.83 2.21 -0.04", "O -1.34 -1.03 -2.14", "Al 0.25 -1.48 -1.22", "Al 2.02 -3.53 -0.89", "O -0.90 4.67 0.00", "O -2.17 -3.43 -2.15", "Al 2.05 -3.56 -3.46", "H -2.12 0.16 0.04", "H -3.20 -3.40 0.82", "H -0.50 4.38 0.82", "H -1.66 2.47 0.86", "H -0.76 -2.19 0.86"]}, "run_times": ["the ground state of a slab in VASP, in PBEsol and then r²SCAN and then HSE06, with its answer to a field (154 atoms): 2,148 s on 16 vCPUs (AMD EPYC).", "a core hole of a slab in VASP, in PBEsol and then r²SCAN and then HSE06, 6 runs (154 atoms): 821 to 1,383 s each on 16 vCPUs (AMD EPYC, Intel Xeon)."]}